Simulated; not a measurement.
{"step": "Si3H8* → SiH3SiH2* + SiH3*", "covered_by": "CH2CHCH2*, 7 in the cell, or 4.4 a nm²", "face": "MnP-type RhSi(011)", "about": "Part of a network of reactions for the thermal atomic layer deposition of RhSi on itself. The slab was cut from the crystal at rev-vdW-DF2's lattice (a = 5.570, b = 3.107, c = 6.393 Å), and is 7.0 Å thick, with its lowest 50% of atoms held and Si outermost. In rev-vdW-DF2 it had the lowest surface energy of 38 endings of 9 low-index faces that aren't polar, each in its smallest cell, at chemical potentials midway between those of the film's equilibria with its two neighbouring solids. In rev-vdW-DF2's tests of this slab with Cl, CO and an adatom, a finer k-mesh than the energies' moved an energy of adsorption by up to 0.02 eV (1.2%), and more held layers by 0.05 eV (3.8%), where the percentages are of those energies' mean size. The film is taken to be this form of the crystal, though it may grow in another, or be amorphous.", "method": "Plane-wave PAW DFT in our DFT code. rev-vdW-DF2 made the structures and vibrations, from starts that learned potentials proposed, and r²SCAN+rVV10, optB88-vdW and RPBE are single points on those structures. optB88-vdW is close kin to rev-vdW-DF2, so their agreement shows little. RPBE has no dispersion, so it binds large fragments too weakly, to the slab and to each other. A star marks what is adsorbed. Energies are electronic, with no zero-point energy unless they say so. PET-MAD ran with D3 dispersion. The slab is Rh48Si48, with its lowest 48 atoms held, in a cell of 1.58 nm² by 27.5 Å, with a dipole correction. Its k-mesh is 2×2 shifted for structures and 2×2 shifted for energies, which are extrapolated from a Gaussian smearing of 0.2 eV. Each energy had a search for lower electronic states. rev-vdW-DF2's also tested for a magnet, and the other methods have spin only where it found one. In a bond or a structure the slab's atoms are marked (s) and the layer's (l), and z is from the slab's highest atom under the layer alone. Atoms count as bonded within 1.22 times the sum of their covalent radii plus 0.1 Å, and hollows of different stacking aren't told apart. Wavenumbers are with the slab held still, so by the reduced mass the stretch of a bond to one of its atoms is too low, by up to about half where that atom is much the lighter. The layer is held still too, so the stretch of a heavy atom's bond to one of its light atoms can be several times too low. The layer's copies are spectators, and whatever the equation names is added to them. Every structure has that same count, which stay whole on the slab but are arranged anew, and its energy is taken against the layer alone, as its own search arranged it, which needn't be the lowest way. What is added can squeeze the spectators into the rest of a small cell, which can cost more than on a wide face at this coverage. Only a metal atom that is added, bare or in a complex, may bond to spectators, and not if one of its ligands is their like. Any other bond to one counts as another species, and so as another step. Whether such a layer would form, or last at a process's temperature, isn't tested here. Each reactant and product is at its lowest found, in a cell of its own with the whole layer. But Si3H8* was sought by landing the free molecule, so a lower form may lie behind a barrier. A path may pass through such a form, and the values still count from the given one.", "the_layer_alone_in_rev-vdW-DF2": {"copies_by_their_bonds": {"C to 1 Si": 4, "C to 1 Rh (×2); C to 1 Si": 2, "C to 1 Rh; C to 1 Si (×2)": 1}}, "search": "The learned potential PET-MAD began 36 scans and 80 guesses with the bonds half made, tried tops in 80 further arrangements of the spectators, and refined the lowest. DFT tried 2 of its lowest paths, and a lower one may exist. Moves between sites, of the spectators too, are taken to be faster than the step.", "known_errors": ["Against 15 barriers of small molecules on Ru, Rh, Ir and NiAl, derived from measurements (three are those of functionals that match molecular beams, one of them RPBE), the mean absolute error was 0.41 eV (46% of the mean size) in rev-vdW-DF2, 0.50 (55%) in r²SCAN+rVV10, 0.35 (39%) in optB88-vdW and 0.16 (18%) in RPBE. On average rev-vdW-DF2 put the 7 from the gas 0.56 eV (77%) too low, the 5 splittings on the surface 0.29 eV (31%) too low and the 3 recombinations 0.28 eV (22%) too high. In rev-vdW-DF2, 29 differences between them of over 0.2 eV (0.87 on average) were 58% off, and 86% had the right sign. So rev-vdW-DF2 missed our pass mark (0.2 eV and 25%, with differences under 50% off and 85% right in sign). RPBE met it. Trends between faces are barely tested. No measured case had a halogen, a precursor or a large ligand, or was on Mo or a silicide.", "That check is of clean faces. Among spectators only two values were checked, water's binding among O on Ru and CO's barrier to burning among O on Rh (with 0.44 of a layer, against the measured 0.5), and the mean absolute error was 0.18 eV (20% of the mean size) in rev-vdW-DF2, 0.33 (37%) in r²SCAN+rVV10, 0.18 (21%) in optB88-vdW and 0.27 (30%) in RPBE. These are too few for a pass.", "A lower arrangement may exist. A fragment that is no step's reactant has seldom had such a start.", "Of 161 random states and tops on covered faces, a search twice as long from another seed found one lower by over 0.1 eV for 29 (18%), by 1.12 eV at most, and only a higher one for 25. It found one for 1 of the 2 that had none.", "In 14 random cases with no spin in the narrower cells, VASP's r²SCAN+rVV10 gave the saddles' heights over their two ends within 0.008 eV of this program's on average (1.0% of their mean size), and 0.04 eV at worst."], "outcome": "On the lowest proposed path DFT found no saddle, and its products relaxed straight back to the reactants. The path may rise further, so the barrier is a lower bound for it. The top is no stationary point: DFT relaxed it with its reacting coordinates held where PET-MAD's path was highest, and with springs on any other bond within the adsorbate that was about to part.", "top_above_the_reactants_eV": {"covered": {"r²SCAN+rVV10": 2.83, "optB88-vdW": 2.8, "RPBE": 2.76}}, "top_above_the_free_molecule_eV": {"covered": {"r²SCAN+rVV10": 2.35, "optB88-vdW": 2.19, "RPBE": 3.25, "signs": "agree"}}, "top_above_the_products_eV": {"covered": {"r²SCAN+rVV10": 4.46, "optB88-vdW": 3.64, "RPBE": 2.79}}, "reaction_energy_eV": {"covered": {"rev-vdW-DF2": -1.27, "r²SCAN+rVV10": -1.63, "optB88-vdW": -0.84, "RPBE": -0.03, "range": "1.60 eV, 170% of their mean size (0.79 eV without RPBE)", "signs": "too near zero to tell"}, "clean": {"rev-vdW-DF2": -1.73, "r²SCAN+rVV10": -1.83, "optB88-vdW": -1.73, "RPBE": -1.62}}, "rates": {"about": "By transition-state theory, at kT/h over the highest in free energy of the top and the two sides, with no tunnelling, diffusion or count of equivalent paths. Where two fragments meet, a constant is per site, and is to be multiplied by both coverages. The adsorbate's atoms vibrate harmonically on a rigid slab, with imaginary modes and those under 50 cm⁻¹ raised to that, which understates the entropy of what is loosely bound. They leave out the layer's own vibrations and the entropy of its arrangements.", "°C": [200, 300, 400], "forward": {"rev-vdW-DF2_zero_point_change_to_the_top_eV": -0.1, "rev-vdW-DF2_prefactor_over_the_top_at_300_°C_per_s": "4.1e+13", "log10_rate_constant_per_s": {"rev-vdW-DF2": [-15.4, -10.2, -6.6], "r²SCAN+rVV10": [-15.6, -10.4, -6.7], "optB88-vdW": [-15.3, -10.1, -6.5], "RPBE": [-14.9, -9.8, -6.3], "range": [0.7, 0.6, 0.4], "range_without_RPBE": [0.3, 0.3, 0.2]}}, "backward": {"rev-vdW-DF2_zero_point_change_to_the_top_eV": -0.09, "rev-vdW-DF2_prefactor_over_the_top_at_300_°C_per_s": "2.8e+17", "log10_rate_constant_per_s": {"rev-vdW-DF2": [-25.3, -17.6, -12.2], "r²SCAN+rVV10": [-29.3, -20.9, -15.0], "optB88-vdW": [-20.6, -13.8, -8.9], "RPBE": [-11.6, -6.3, -2.6], "range": [17.7, 14.6, 12.4], "range_without_RPBE": [8.7, 7.1, 6.1]}}, "from_the_gas": {"about": "Of an ideal gas that is trapped at every collision, and then either leaves or takes this step, on 15 sites a nm². It assumes a free way to where the path begins, which may be a ready hole in the layer, so the real chance may be orders of magnitude lower.", "collisions_per_site_and_s_at_10_Pa": [8400.0, 7600.0, 7000.0], "log10_chance_per_collision_if_the_way_in_is_free": {"rev-vdW-DF2": [-27.8, -23.3, -20.0], "r²SCAN+rVV10": [-27.6, -23.1, -19.9], "optB88-vdW": [-25.9, -21.7, -18.7], "RPBE": [-37.3, -31.1, -26.7], "range": [11.4, 9.4, 8.0], "range_without_RPBE": [1.9, 1.6, 1.3]}}}, "in_rev-vdW-DF2": {"apart": {"Si3H8*": "it lies clear of the slab", "SiH3SiH2*": "Si to 2 Rh and 1 Si; H to 1 Rh (×2); Si to 1 Rh and 1 Si", "SiH3*": "Si to 2 Rh; H to 1 Rh"}, "along_the_path": {"before": {"parting_Si5–Si8_Å": 2.35, "bonded": "it lies clear of the slab"}, "top": {"eV_against_the_top_on_the_structures_mesh": 0.0, "parting_Si5–Si8_Å": 4.22, "bonded": "it lies clear of the slab"}}, "at_the_top": {"bonds_to_the_slab_Å": "none, and the nearest contact is 4.88 Å", "own_bonds_Å": {"Si1–H2": 1.5, "Si1–H3": 1.49, "Si1–H4": 1.49, "Si1–Si5": 2.33, "Si5–H6": 1.5, "Si5–H7": 1.5, "Si8–H9": 1.49, "Si8–H10": 1.49, "Si8–H11": 1.49}, "bader_charge_e": 0.01, "bader_charges_e": {"Si1": 1.99, "Si5": 1.19, "Si8": 1.96}, "work_function_eV": {"the_layer_alone": 4.34, "with_it": 4.34}, "moment_of_the_cell_μB": 0.0, "wavenumbers_cm-1": "141i 32 43 53 60 69 73 90 124 137 206 241 303 394 421 428 530 610 663 835 900 903 905 908 920 2108 2125 2138 2152 2157 2166 2189 2193", "to_the_nearest_spectators_Å": ["H3–H(l) 2.38", "H9–H(l) 2.41", "H2–H(l) 2.52"]}}, "notes": ["Si3H8* is bound differently on the clean face (Si to 1 Rh and 1 Si; H to 1 Rh (×2); H to 1 Si (×2); Si to 1 Rh), so the two faces' values are of unlike states.", "The clean face's top is no saddle.", "The two faces' tops are bound in unlike ways, so their difference includes a change of path.", "In RPBE the reactant lies above the free molecule at this structure, so barriers and rates from that state mean little there."], "doubts": ["Some of these results are doubtful; see the notes after them."], "notes_on_the_results": {"doubts": ["In rev-vdW-DF2 3 of 5 starts of Si3H8* on the clean face didn't stay as they were. The lowest of those became SiH3SiHSiH3* + H*, 0.37 eV below the given state, which may be short-lived.", "On PET-MAD 14 of 48 starts of Si3H8* on the clean face broke up, so it may split as it lands. Its state is only the lowest that stayed whole.", "In rev-vdW-DF2 1 of 5 starts of SiH3* on the clean face didn't stay as they were. The lowest of those became SiH2* + H*, 0.12 eV below the given state, which may be short-lived."]}, "run_times": ["a search for a fragment's layers with the learned potential PET-MAD (208 atoms): 9,397 s on 16 vCPUs (AMD EPYC).", "anneals by molecular dynamics, and relaxations with a learned potential, and not DFT (152 atoms): 125 s on one shared H100.", "relaxations with a learned potential, and not DFT (152 atoms): 3 s on one shared H100.", "rev-vdW-DF2 relaxation of a slab in our DFT code, 4 runs (152 atoms): 181 to 674 s each on 16 vCPUs (AMD EPYC).", "rev-vdW-DF2 single point on a slab in our DFT code, with a search for lower electronic states, 5 runs (152 to 163 atoms): 73 to 1,234 s each on 16 vCPUs (AMD EPYC, Intel Xeon).", "a search for a fragment's poses with the learned potential PET-MAD (107 atoms): 366 s on 16 vCPUs (AMD EPYC).", "a search for a step's saddles with the learned potential PET-MAD, 2 runs (107 to 163 atoms): 3,406 to 8,273 s each on 16 vCPUs (AMD EPYC).", "a search for a fragment's poses among spectators with the learned potential PET-MAD (163 atoms): 681 s on 16 vCPUs (Intel Xeon).", "rev-vdW-DF2 search for a saddle and its ends in our DFT code, with the learned potential PET-MAD choosing the steps, 2 runs (163 atoms): 3,375 to 6,284 s each on 16 vCPUs (Intel Xeon).", "r²SCAN+rVV10 single point on a slab in our DFT code, with a search for lower electronic states, 3 runs (152 to 163 atoms): 179 to 679 s each on 16 vCPUs (AMD EPYC, Intel Xeon).", "optB88-vdW single point on a slab in our DFT code, with a search for lower electronic states, 3 runs (152 to 163 atoms): 48 to 976 s each on 16 vCPUs (AMD EPYC, Intel Xeon).", "RPBE single point on a slab in our DFT code, with a search for lower electronic states, 3 runs (152 to 163 atoms): 46 to 291 s each on 16 vCPUs (AMD EPYC, Intel Xeon).", "rev-vdW-DF2 force constants of an adsorbate by finite differences in our DFT code, 4 runs (163 atoms): 949 to 2,102 s each on 16 vCPUs (Intel Xeon)."]}